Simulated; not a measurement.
{"formula": "MgFeF4", "space_group": "Cmmm", "property": "effective masses", "method": {"name": "r²SCAN+U without spin–orbit coupling or phonons, as the bare bands' conductivity masses, averaged over each edge's carriers at 300 K", "program": "The DFT code and BoltzTraP2 26.3.1"}, "notes": ["A carrier's mass is the harmonic mean over directions.", "The distance to the next band is the least at one k-point, among the states within 0.1 eV of the edge.", "The moments are held in their order, which a real crystal may have lost at 300 K. Another order, even of nearly the same energy, can halve or double a heavy mass.", "Values are capped at 50 mₑ. A heavier mass is only rough, and the interpolation's noise can make it far too light.", "These masses can depend strongly on the U, and with the same U two codes differed by a quarter in one of our tests. Real carriers in such a crystal may hop as small polarons, which are left out.", "The remaining notes are on the crystal's structure and ground state.", "In our tests on five chlorides and bromides, the gap in r²SCAN with a U was up to 1.5 eV too narrow. We have tested no fluoride, whose gap may be several eV too narrow.", "r²SCAN+U can choose the wrong magnetic order, or give one to a crystal that really has none."], "caution": "Some of these results are doubtful; see the notes after them.", "structure": {"cell": {"a": 6.608, "b": 6.663, "c": 3.155}, "sites": [["Mg", "2a", 0, 0, 0], ["Fe", "2c", 0.5, 0, 0.5], ["F", "4h", 0.1928, 0, 0.5], ["F", "4i", 0, 0.2935, 0]], "relaxed_in": "r²SCAN+U (U = 2.5 eV on Fe)", "starting_structure": "a calculated one from the Open Quantum Materials Database"}, "values": {"electron_mass_mₑ": 4.0, "electron_masses_by_direction_mₑ": {"along c": 3.0, "along b": 4.5, "along a": 5.1}, "electron_density_of_states_mass_mₑ": 2.3, "effective_density_of_conduction_states_at_300_K_per_cm3": 8.6e+19, "distance_to_the_next_conduction_band_of_its_spin_eV": 0.17, "hole_mass_mₑ": 13, "hole_masses_by_direction_mₑ": {"along c": 4.5, "along b": "over 50", "along a": "over 50"}, "hole_density_of_states_mass_mₑ": 18, "effective_density_of_valence_states_at_300_K_per_cm3": 2e+21, "distance_to_the_next_valence_band_of_its_spin_eV": 2.01}, "ground_state": {"method": "r²SCAN+U", "program": "dft", "energy_above_hull_meV_per_atom": 13, "magnetic_order": "antiferromagnetic", "kind_of_order_is_decided_in_this_method": false}, "notes_on_the_results": {"notes": ["Holes: 4.49 mₑ along c, 3600 along b and 3600 along a, with a harmonic mean of 13.4. Their density-of-states mass, with all bands and valleys, is 18.4 mₑ. At the edge's own wavevector, the next band of its spin lies 2.03 eV lower. Among the states within 0.1 eV of the edge, that vertical distance falls to about 2.01 eV.", "The magnetic cell is twice as large as the crystal's primitive cell. That folds the bands, so the next band can be the same one, brought from another wavevector.", "The remaining notes are on the crystal's structure and ground state.", "The magnetic order is undecided, since the lowest states are too close to rank with confidence.", "The gap depends on the order: in r²SCAN+U and on the same k-points, another state, with a net moment of 4.0 μB per formula unit, has a gap that is 0.19 eV narrower."], "on_the_method": {"known_error": "We have no test on magnets or on bands as narrow as its electrons' and holes', whose masses depend strongly on the functional and the U, and whose real carriers often hop as small polarons."}}, "run_times": {"this_property": ["r²SCAN+U single point with band energies, 5 runs (12 atoms, 256 k-points, spin-polarised): from 12 s (bands at 114 k-points) to 23 s (bands at 320 k-points) on 16 vCPUs (AMD EPYC), summing to 92 s.", "BoltzTraP2, band interpolation and Boltzmann transport (12 atoms, 8 bands, 542 irreducible k-points): 11 s on 4 vCPUs (AMD EPYC).", "Together these used 25 vCPU-minutes."]}}